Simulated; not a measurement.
{"formula": "Ca2Pd4Al3", "space_group": "Cmce", "property": "electric field gradients and quadrupole couplings", "method": {"name": "r²SCAN", "program": "our DFT code", "known_error": "In our tests on 74 crystals, 83 quadrupole couplings of various elements lay typically 10% from the measured ones, and within 25% four times in five, though small ones can be far off."}, "notes": ["The gradients are for atoms at rest. Vzz is the tensor's principal value of largest size. A coupling is the size of eQVzz/h, for the isotope's tabulated quadrupole moment Q (Stone, IAEA, INDC(NDS)-0833, 2021). A site's number counts its element's sites in the structure's order."], "caution": "Some of these results are doubtful; see the notes after them.", "values": {"sites": {"Ca": {"Vzz_1e21_V_per_m2": 0.77, "asymmetry": 0.53, "isotope": "43Ca", "quadrupole_coupling_size_MHz": 0.757, "highest_NQR_line_MHz": 0.157}, "Pd1": {"Vzz_1e21_V_per_m2": -7.94, "asymmetry": 0.72, "isotope": "105Pd", "quadrupole_coupling_size_MHz": 127, "highest_NQR_line_MHz": 35.1}, "Pd2": {"Vzz_1e21_V_per_m2": -4.53, "asymmetry": 0.54, "isotope": "105Pd", "quadrupole_coupling_size_MHz": 72.3, "highest_NQR_line_MHz": 20.6}, "Al1": {"Vzz_1e21_V_per_m2": -2.17, "asymmetry": 0.89, "Vzz_axis": "at 34° to its shortest bond (to Pd)", "isotope": "27Al", "quadrupole_coupling_size_MHz": 7.68, "highest_NQR_line_MHz": 2.07}, "Al2": {"Vzz_1e21_V_per_m2": 0.93, "asymmetry": 0.56, "Vzz_axis": "along a", "isotope": "27Al", "quadrupole_coupling_size_MHz": 3.29, "highest_NQR_line_MHz": 0.937}}}, "structure": {"cell": {"a": 5.67, "b": 15.255, "c": 7.496}, "sites": [["Ca", "8f", 0, 0.1059, 0.4123], ["Pd", "8e", 0.25, 0.4361, 0.25], ["Pd", "8f", 0, 0.1823, 0.019], ["Al", "4a", 0, 0, 0], ["Al", "8e", 0.25, 0.2711, 0.25]], "relaxed_in": "r²SCAN", "starting_structure": "a calculated one from the Alexandria database"}, "ground_state": {"method": "r²SCAN", "program": "our DFT code", "energy_above_hull_meV_per_atom": 10, "magnetic_order": "none"}, "notes_on_the_results": {"notes": ["By Löwdin's projections, Al1's p orbital along the axis of Vzz holds 0.84 electrons, and the two across it 0.79 each on average; Al2's p orbital along the axis of Vzz holds 0.70 electrons, and the two across it 0.78 each on average. These counts move charge from anions to cations, so they compare only between sites with like neighbours, and to about 0.03 electron. In our tests an imbalance of under 0.2 electron followed the gradient poorly.", "The gradient at Pd1 and Pd2 is what is left of large parts that cancel. In our repeats of gradients over 0.3 × 10²¹ V/m² that passed our other checks, our DFT code's and VASP's sizes differed by over a quarter at 3 of 36 sites of Pd and 12 of 55 of Pt.", "At Ca, Pd1 and Pd2, a coarser mesh of k-points may change the gradient by up to a quarter, or by 0.04 × 10²¹ V/m² where it is small.", "Where the asymmetry is near 1, Vzz's sign and axis say little."]}, "run_times": {"this_property": ["Our DFT code, r²SCAN single point with electric field gradients, 2 runs (18 atoms): 14 s (320 k-points) and 27 s (672 k-points) on 16 vCPUs.", "Our DFT code, r²SCAN single point (18 atoms, 320 k-points): 17 s on 16 vCPUs (AMD EPYC).", "Together these used 15 vCPU-minutes."]}}